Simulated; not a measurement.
{"material": "amorphous SiO₂/largely crystalline HfO₂ with an oxide layer of 50% B and 50% La", "family": "dipole layers between amorphous silica and largely crystalline hafnia", "design": {"dopant": "B", "codopant": "La", "share": 50}, "added_cations_1e14_per_cm2": {"B": 3.63, "La": 3.63}, "method": "Learned potentials made this structure. NEP89 quenched the two films, and PET-MAD relaxed them, and then, with every mass set to 25 u, melted the middle of the stack at 5000 K, held it at 3200 K for 4.5 ps, cooled it to 1400 K in 9 ps and then to 100 K, and relaxed it. r²SCAN at 500 eV (PAW, Γ point, dipole correction) then relaxed it for up to 12 steps, towards 0.12 eV/Å. Atoms tagged 0 stayed where the potentials put them, and those tagged 2 moved as one body. The undoped stacks' and crystalline oxides' values were calculated beforehand in the DFT code, with the same PAW files. A threshold shift is the vacuum step of a blank, which is the same stack with a layer of HfO₂, less this stack's.", "check_against_measurements": "This method missed its check: for six elements, differences between mean shifts were 0.32 V off, where 0.25 was allowed and predicting no change gives 0.44. That supports a large change's direction, and not its size. The other quantities are unchecked.", "limits": "There is no silicon channel, gate metal or fixed charge, and the layer was put at the interface by hand. The potentials have no explicit long-range electrostatics. PET-MAD's energies favour large dipoles more than r²SCAN's do, so it probably exaggerates differences between layers. The slab's free faces can set its gap. The melt's height is fixed by an assumed volume for each oxide, which the added thickness mostly repeats.", "note": "This is one small glass. Its step scatters from glass to glass by 0.6 to 1.2 V, depending on the layer, so only the mean of many is a prediction. A state's shares are as the DFT code divides it among the atoms, and another division would give other shares.", "zero_of_the_shifts": "The blank only adds HfO₂ to HfO₂, which should shift nothing, yet its vacuum step lies 0.26 ± 0.05 V from that of the stack with no layer, for an unknown cause. So the zero of these shifts is unsure by about that much, and those from the blank were mostly more negative than the measured ones.", "threshold_shift_of_all_cells_V": {"mean": -0.439, "standard_error": 0.071, "cells": 127, "mean_from_the_stack_with_no_layer": -0.179}, "r2SCAN": {"vacuum_step_hafnia_less_silica_eV": -1.603, "slab_gap_eV": 4.186, "highest_filled_state_shares": {"O": 0.94, "Si": 0.03, "Hf": 0.01, "La": 0.02, "B": 0.0}, "lowest_empty_state_shares": {"O": 0.05, "Si": 0.0, "Hf": 0.01, "La": 0.94, "B": 0.0}, "threshold_shift_V": 0.513, "largest_force_left_eV_per_angstrom": 0.273, "dopants": {"B": {"effective_coordination_number": 2.98, "oxygen_bond_angstrom": 1.378, "share_of_its_oxygens_on_Si": 0.08, "share_of_its_oxygens_on_Hf": 0.83}, "La": {"effective_coordination_number": 5.07, "oxygen_bond_angstrom": 2.422, "share_of_its_oxygens_on_Si": 0.45, "share_of_its_oxygens_on_Hf": 0.55}}, "Si_O_Si_bridges": 44, "oxygens_on_one_Si": 8, "O_O_bonds": 0}, "structure_from_the_learned_potentials": {"cell_angstrom": [10.5, 10.5, 29.0], "elements": "O O O Si O O Si Si O O O O O O Si O O Si Si O O O Si O O Si Si Si Si O O O Si Si O O O O O O O O O Si O Si O O O O O O Si Si Si O Si O Si O Si O O Si O Si Si O O O O O O O Hf Hf O O O Hf O O O Hf O Hf Hf O O O O Hf O Hf O O Hf O Hf O Hf O O Hf O Hf O O O O O O Hf O O O O Hf Hf Hf O O O O O Hf O Hf O O O Hf Hf Hf O O Hf O Hf O O O O O La O O B La O O O B O O B O O O La O O La B", "tags": "01010100010011000111100111110000001010000111001100110011100000001111001121211112211112222111111121111222212212222111221122211112121121122122112111111111111111111111", "positions_angstrom": [[1.491, 1.993, 8.731], [2.39, 4.152, 10.169], [9.067, 2.102, 5.225], [6.587, 8.914, 10.515], [9.126, 8.83, 7.382], [2.108, 5.712, 12.165], [10.117, 4.784, 8.106], [3.852, 3.66, 6.394], [1.049, 8.034, 7.449], [5.117, 8.678, 9.976], [8.272, 7.332, 5.382], [5.706, 0.946, 7.952], [7.593, 2.25, 9.475], [0.323, 10.133, 8.973], [5.2, 6.271, 7.008], [8.322, 10.027, 5.187], [3.523, 3.583, 7.954], [0.73, 0.971, 9.749], [2.85, 4.312, 11.741], [8.387, 3.515, 11.593], [9.142, 8.657, 12.073], [2.605, 4.09, 5.481], [10.39, 8.672, 8.385], [1.596, 0.646, 11.138], [7.511, 7.598, 10.366], [8.879, 2.971, 10.169], [8.06, 9.498, 12.987], [8.697, 4.851, 12.485], [1.323, 4.971, 5.856], [8.034, 4.657, 5.579], [4.728, 7.453, 6.002], [4.507, 6.543, 8.456], [7.152, 0.854, 8.703], [3.943, 8.838, 6.298], [2.841, 7.61, 10.361], [4.949, 4.838, 6.304], [9.74, 4.285, 9.605], [9.481, 3.463, 7.402], [6.614, 1.457, 5.506], [8.233, 0.871, 7.484], [0.058, 4.29, 5.116], [7.288, 10.113, 9.684], [4.38, 4.425, 12.12], [3.935, 7.906, 9.174], [1.112, 4.947, 7.484], [1.286, 8.006, 5.837], [9.968, 1.753, 10.448], [3.66, 1.916, 10.226], [4.82, 10.1, 5.872], [6.773, 6.34, 7.269], [9.326, 6.07, 11.59], [10.061, 7.76, 9.69], [9.26, 3.594, 5.785], [5.319, 1.043, 6.361], [2.796, 2.916, 9.218], [4.118, 7.452, 12.769], [3.016, 1.437, 11.668], [9.29, 6.03, 7.467], [9.034, 8.709, 5.758], [0.013, 8.662, 5.108], [8.076, 6.075, 6.386], [2.578, 8.879, 5.448], [1.52, 6.485, 5.359], [8.101, 0.973, 5.861], [6.616, 9.386, 12.096], [2.701, 7.243, 12.009], [9.041, 7.492, 10.93], [3.776, 0.545, 12.731], [3.565, 8.89, 7.877], [4.25, 2.17, 5.965], [2.295, 2.81, 12.358], [8.584, 0.515, 13.063], [6.915, 5.424, 23.185], [5.607, 0.35, 15.937], [4.203, 5.661, 23.285], [1.704, 7.168, 18.606], [5.545, 5.795, 18.475], [0.569, 10.258, 19.877], [3.129, 8.602, 18.012], [4.319, 1.758, 23.324], [8.227, 0.31, 23.327], [7.754, 2.051, 18.254], [2.219, 3.927, 19.793], [9.543, 8.848, 19.621], [7.584, 8.899, 14.404], [6.984, 7.352, 22.499], [1.421, 3.617, 21.716], [5.281, 7.374, 23.718], [0.001, 3.542, 23.304], [8.657, 7.364, 18.6], [0.23, 7.276, 20.13], [9.23, 5.556, 19.523], [0.432, 5.664, 18.062], [1.82, 10.366, 17.936], [8.352, 1.29, 20.938], [6.714, 4.561, 16.158], [9.577, 9.132, 23.12], [8.244, 4.889, 17.81], [9.491, 1.574, 19.241], [4.894, 7.373, 15.527], [6.495, 0.36, 17.902], [8.043, 8.11, 23.892], [8.33, 6.234, 21.354], [9.193, 5.161, 22.879], [5.71, 2.008, 21.892], [0.192, 5.249, 14.996], [2.733, 2.168, 22.243], [4.913, 5.448, 21.47], [2.68, 0.466, 16.239], [2.349, 5.074, 22.722], [2.998, 0.05, 23.484], [8.502, 9.065, 21.41], [6.405, 3.93, 21.737], [8.783, 5.902, 15.748], [3.586, 9.989, 21.087], [5.332, 2.186, 17.676], [10.276, 6.821, 23.365], [4.192, 8.988, 22.954], [6.534, 3.799, 18.359], [4.805, 7.452, 17.464], [4.65, 3.709, 23.799], [5.511, 0.069, 23.445], [8.038, 3.348, 22.783], [5.531, 0.213, 19.751], [0.469, 8.728, 17.756], [3.906, 5.122, 19.628], [9.959, 3.522, 19.231], [9.404, 1.853, 22.662], [6.231, 8.843, 17.657], [0.225, 0.404, 23.272], [2.701, 6.718, 20.362], [4.177, 1.754, 16.18], [6.847, 0.168, 21.819], [1.008, 3.668, 17.923], [7.382, 5.336, 13.214], [2.896, 7.402, 23.18], [1.706, 0.272, 21.751], [0.635, 1.568, 17.961], [1.313, 6.879, 21.973], [5.818, 8.822, 21.551], [0.369, 1.894, 21.169], [0.039, 5.111, 21.298], [0.855, 8.848, 22.088], [3.144, 5.981, 17.878], [4.964, 9.284, 14.067], [0.407, 9.692, 14.185], [5.171, 3.584, 19.874], [7.911, 5.105, 16.494], [0.112, 1.22, 13.228], [9.937, 4.327, 13.438], [3.248, 0.656, 19.114], [2.762, 3.33, 16.815], [0.775, 8.402, 13.888], [1.59, 8.182, 12.77], [2.235, 4.956, 15.057], [2.972, 3.968, 15.596], [7.584, 4.223, 20.126], [4.077, 3.399, 14.946], [8.547, 10.208, 18.415], [5.306, 5.381, 13.988], [0.073, 3.705, 16.166], [0.319, 7.363, 14.703], [8.927, 8.196, 16.347], [4.162, 0.107, 19.952]]}, "structure_after_r2SCAN": {"cell_angstrom": [10.5, 10.5, 29.0], "elements": "O O O Si O O Si Si O O O O O O Si O O Si Si O O O Si O O Si Si Si Si O O O Si Si O O O O O O O O O Si O Si O O O O O O Si Si Si O Si O Si O Si O O Si O Si Si O O O O O O O Hf Hf O O O Hf O O O Hf O Hf Hf O O O O Hf O Hf O O Hf O Hf O Hf O O Hf O Hf O O O O O O Hf O O O O Hf Hf Hf O O O O O Hf O Hf O O O Hf Hf Hf O O Hf O Hf O O O O O La O O B La O O O B O O B O O O La O O La B", "tags": "01010100010011000111100111110000001010000111001100110011100000001111001121211112211112222111111121111222212212222111221122211112121121122122112111111111111111111111", "positions_angstrom": [[1.491, 1.993, 8.731], [2.139, 4.213, 10.045], [9.067, 2.102, 5.225], [6.58, 8.91, 10.414], [9.126, 8.83, 7.382], [1.88, 5.847, 12.03], [10.117, 4.784, 8.106], [3.852, 3.66, 6.394], [1.049, 8.034, 7.449], [5.074, 8.671, 9.983], [8.272, 7.332, 5.382], [5.706, 0.946, 7.952], [7.538, 2.233, 9.485], [0.353, 10.115, 9.01], [5.2, 6.271, 7.008], [8.322, 10.027, 5.187], [3.523, 3.583, 7.954], [0.723, 0.982, 9.776], [2.616, 4.453, 11.587], [8.279, 3.577, 11.491], [9.124, 8.781, 11.925], [2.605, 4.09, 5.481], [10.39, 8.672, 8.385], [1.597, 0.741, 11.176], [7.459, 7.563, 10.37], [8.849, 2.97, 10.128], [8.084, 9.705, 12.793], [8.702, 4.917, 12.321], [1.323, 4.971, 5.856], [8.034, 4.657, 5.579], [4.728, 7.453, 6.002], [4.507, 6.543, 8.456], [7.152, 0.854, 8.703], [3.943, 8.838, 6.298], [2.714, 7.664, 10.216], [4.949, 4.838, 6.304], [9.708, 4.296, 9.59], [9.481, 3.463, 7.402], [6.614, 1.457, 5.506], [8.233, 0.871, 7.484], [0.058, 4.29, 5.116], [7.327, 10.009, 9.512], [4.171, 4.58, 11.779], [3.91, 7.905, 9.142], [1.112, 4.947, 7.484], [1.286, 8.006, 5.837], [9.923, 1.763, 10.364], [3.611, 2.081, 10.302], [4.82, 10.1, 5.872], [6.773, 6.34, 7.269], [9.415, 6.138, 11.509], [10.033, 7.742, 9.64], [9.26, 3.594, 5.785], [5.319, 1.043, 6.361], [2.733, 2.969, 9.205], [4.02, 7.449, 12.511], [2.909, 1.633, 11.725], [9.29, 6.03, 7.467], [9.034, 8.709, 5.758], [0.013, 8.662, 5.108], [8.076, 6.075, 6.386], [2.578, 8.879, 5.448], [1.52, 6.485, 5.359], [8.101, 0.973, 5.861], [6.629, 9.599, 11.91], [2.559, 7.33, 11.843], [9.017, 7.536, 10.876], [3.719, 0.909, 12.907], [3.565, 8.89, 7.877], [4.25, 2.17, 5.965], [2.112, 2.997, 12.333], [8.649, 0.687, 12.993], [6.869, 5.266, 22.554], [5.626, 0.26, 15.368], [4.157, 5.503, 22.654], [1.689, 6.976, 17.943], [5.578, 5.672, 17.967], [0.544, 10.121, 19.288], [3.092, 8.457, 17.467], [4.274, 1.601, 22.694], [8.181, 0.152, 22.696], [7.732, 1.921, 17.653], [2.162, 3.786, 19.151], [9.541, 8.684, 19.011], [7.548, 9.014, 14.145], [6.939, 7.194, 21.868], [1.375, 3.459, 21.085], [5.236, 7.216, 23.087], [-0.045, 3.384, 22.674], [8.632, 7.194, 18.024], [0.209, 7.05, 19.455], [9.153, 5.388, 18.937], [0.493, 5.467, 17.108], [1.832, 10.196, 17.34], [8.308, 1.134, 20.314], [6.677, 4.522, 15.625], [9.532, 8.974, 22.49], [8.268, 4.68, 17.226], [9.457, 1.42, 18.637], [4.986, 7.32, 15.12], [6.446, 0.289, 17.301], [7.998, 7.952, 23.261], [8.284, 6.076, 20.723], [9.147, 5.003, 22.248], [5.664, 1.85, 21.261], [0.246, 5.25, 14.798], [2.688, 2.01, 21.612], [4.868, 5.29, 20.84], [2.703, 0.356, 15.67], [2.303, 4.916, 22.091], [2.952, -0.108, 22.854], [8.456, 8.907, 20.779], [6.359, 3.772, 21.106], [8.763, 5.856, 15.282], [3.552, 9.835, 20.476], [5.3, 2.093, 16.97], [10.23, 6.663, 22.734], [4.147, 8.83, 22.324], [6.494, 3.658, 17.724], [4.833, 7.349, 17.027], [4.604, 3.551, 23.169], [5.465, -0.089, 22.814], [7.992, 3.19, 22.152], [5.484, 0.136, 19.167], [0.472, 8.576, 17.227], [3.888, 4.959, 19.021], [9.966, 3.376, 18.596], [9.359, 1.695, 22.031], [6.169, 8.792, 17.208], [0.18, 0.246, 22.641], [2.66, 6.548, 19.733], [4.168, 1.668, 15.408], [6.801, 0.01, 21.188], [1.02, 3.406, 17.318], [7.389, 5.525, 12.947], [2.85, 7.244, 22.55], [1.661, 0.114, 21.12], [0.589, 1.37, 17.328], [1.267, 6.721, 21.342], [5.772, 8.665, 20.921], [0.317, 1.752, 20.539], [-0.012, 4.945, 20.67], [0.809, 8.69, 21.457], [3.202, 5.85, 17.288], [4.926, 9.234, 13.731], [0.257, 9.673, 14.201], [5.137, 3.412, 19.244], [7.887, 5.04, 15.957], [0.046, 1.617, 13.671], [9.915, 4.318, 13.243], [3.195, 0.55, 18.541], [2.811, 3.162, 16.285], [0.742, 8.485, 13.73], [1.59, 8.404, 12.621], [2.28, 4.984, 14.744], [3.043, 3.969, 15.166], [7.559, 4.056, 19.517], [4.155, 3.503, 14.48], [8.558, 10.065, 17.804], [5.285, 5.442, 13.559], [0.189, 3.303, 15.457], [0.374, 7.304, 14.399], [8.939, 8.187, 15.796], [4.123, -0.004, 19.363]]}, "run_times": ["melt and quench of 2 cells with the learned potential PET-MAD, 64 runs (164 atoms): 2,577 to 6,967 s each on 4 vCPUs (AMD EPYC, Intel Xeon).", "r²SCAN relaxation, 128 runs (164 atoms): 108 to 1,309 s each on 16 vCPUs (AMD EPYC, Intel Xeon).", "HSE06 single point, 4 runs (164 atoms): 462 to 639 s each on 16 vCPUs (AMD EPYC)."]}